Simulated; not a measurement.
{"about": "The threshold displacement energy is the least kinetic energy that one atom of a crystal has to be given for a defect to be left behind. It decides which ions and electrons damage the crystal in plasma etching, ion implantation and electron microscopy, and it depends strongly on the direction of the kick.", "case": "In, bonded to 4 P, in InP (zinc blende structure), kicked in one direction (random direction 5, along [0.27 −0.77 1], 48° from pointing at a bonded neighbour)", "series": ["Displacing In, bonded to 4 P, in InP (zinc blende structure), as the kick's direction (indexed in cubic axes) changes", "Displacing an atom A, bonded to 4 X, in crystals AX of the zinc blende structure, with the kick's direction fixed (random direction 5, along [0.27 −0.77 1], 48° from pointing at a bonded neighbour), as the crystal changes"], "method": "Born–Oppenheimer molecular dynamics in r²SCAN, in VASP (plane waves to 300 eV, the PAW files In_d_GW, P, one mean-value k-point, no spin, and Gaussian smearing of 0.1 eV), in a cell of 144 atoms at the lattice constants of r²SCAN. One atom of the relaxed crystal is given the kick, and our own velocity Verlet integrator moves the atoms on VASP's forces. Friction on the half of the atoms that lie farthest from the kick stands in for the rest of the crystal. A trajectory ends once every atom is back on a site of its own element, though not necessarily its first one, or once the damage has stopped changing. What is left is then relaxed, and counts as damage if an atom is still out of place and the cell lies over 0.5 eV above the perfect one. The kick is raised in strides of 20%, or more while no atom gets far, and the first stride that leaves damage is halved. Where an atom first went over 1.8 bonds and came back, at under two thirds of the threshold, the kicks 9.5% on either side are tried too.", "limits": "The nuclei are classical and start at rest, with no thermal or zero-point motion, which would blur the threshold. The electrons stay in their lowest state without spin, so excited states and doping play no part. The cell as a whole is neutral, though a vacancy and an interstitial in it can take opposite charges. Damage counts as lasting if it's still there at the end, however small the barrier to its healing, so much of it may not survive at room temperature. A stronger kick doesn't always leave more damage, and a narrow window of damage can be missed between the kicks that were tried, or below them.", "tests_of_the_method": "The cell's size, the friction and the rules for ending a trajectory were tested without DFT, on 180 thresholds in eight classical models of Si, diamond, SiC, GaN, CdTe, quartz and MgO, against longer runs in cells of about 4,000 atoms with no friction, and with the damage relaxed in both. Of the thresholds for any damage, 60% were the same and 86% within 20%, but 8% differed by over a factor of 1.5, and those for a vacancy and an interstitial did about as well. In the same models a search in steps of 9.5% found a lower window of damage in a tenth of the cases, a median 30% lower. The PAW files' errors at short range are from two free atoms' energy in r²SCAN, in VASP at 400 eV, less that with all electrons, in PySCF. Of 24 relaxed vacancy–interstitial pairs that were drawn at random (in Al2O3, AlN, GaAs, Ge, MgO, Si3N4, SiC, SiGe, SiO2), and run for 0.5 ps at about 250 K, 24 lasted. ", "lab_check": "In tetrahedral semiconductors this method passed its check against measurements. It sets r²SCAN's least threshold for a vacancy and an interstitial, over 10 to 16 directions, against one study's least threshold for each atom, as measured by irradiation with electrons: Si in Si, 10.4 against 12.9 eV (−19%, Loferski and Rappaport, Phys. Rev. 111, 432 (1958)); Ge in Ge, 9.52 against 14.5 eV (−34%, Loferski and Rappaport, Phys. Rev. 111, 432 (1958)); C in diamond, 31.1 against 35 eV (−11%, Phys. Rev. B 14, 3690 (1976)); C in SiC (3C), 18 against 21 eV (−14%, Limoge, C. R. Physique 9, 370 (2008)); As in GaAs, 10.4 against 10 eV (+4%, Barry et al., IEEE Trans. Nucl. Sci. 37, 1726 (1990)); P in InP, 10.4 against 8 eV (+30%, Massarani and Bourgoin, Phys. Rev. B 34, 2470 (1986)); Ga in GaN, 23.7 against 19 eV (+25%, IEEE Trans. Nucl. Sci. (2002)). The median error is 19%, against a pass mark of 25%. Of the 13 pairs whose measured values differ by a factor of 1.5 or more, 11 are in the right order, against a mark of 80%, and the error in their log ratios is 32% of those ratios' size, against a mark of 50%. Our rule for an empty site was changed after InP's first results had been seen. That is 7 of the 14 atoms that were planned, and the rest were left out for their cost and their little use in chips. Indium in InP wasn't among them, as its two measurements disagree (3 to 4 eV, and 6.7), but our 10.4 eV is at least 55% over both, and with 6.7 the pairs' order would just miss its mark. Our damage may be among any element and has to last only a picosecond or less, whereas a measurement is put down to one element, and sees only defects that last far longer.", "crystal_in_r²SCAN": {"name": "InP (zinc blende structure)", "axes_in_which_directions_are_indexed_Å": {"a": [5.902, 0.0, 0.0], "b": [0.0, 5.902, 0.0], "c": [0.0, 0.0, 5.902]}, "volume_per_atom_Å³": 25.7, "masses_Da": {"In": 114.82, "P": 30.97}, "shortest_distance_between_the_supercell's_images_Å": 17.2, "the_struck_atom's_bonds_Å": {"P": [2.56, 2.56, 2.56, 2.56]}, "the_struck_atom's_Bader_charge": 0.93, "mean_Bader_charges": {"In": 0.93, "P": -0.93}}, "direction": {"name": "random direction 5, along [0.27 −0.77 1], 48° from pointing at a bonded neighbour", "unit_vector": [0.209, -0.595, 0.777], "atoms_near_its_line": [{"element": "P", "ahead_Å": 0.58, "aside_Å": 2.49}, {"element": "P", "ahead_Å": 1.72, "aside_Å": 1.89}, {"element": "In", "ahead_Å": 4.05, "aside_Å": 1.02}, {"element": "P", "ahead_Å": 4.62, "aside_Å": 1.61}]}, "threshold_displacement_energy_in_r²SCAN": {"for_any_lasting_damage": {"eV": 15.0, "between_eV": [14.3, 15.7]}, "for_a_vacancy_and_an_interstitial": {"eV": 15.0, "between_eV": [14.3, 15.7]}, "about": "Each is the middle of the two kicks that it lies between. The second needs an empty site: one that is left over when as many sites as possible are each given an atom of their own, within 0.8 of their shortest bond, or 0.65 for an atom of another element that has a nearer site. The second is usually sought up to three times the first, or 153 eV. The first also counts switched bonds and swapped atoms, if they cost over 0.5 eV. Either counts damage among any of the crystal's elements, and not only the struck one."}, "kicks_tried_in_r²SCAN": [{"kick_eV": 6.91, "outcome": "no damage: the crystal healed", "farthest_move_of_the_struck_atom_Å": 2.38, "most_kinetic_energy_of_another_atom_eV": 0.8, "fs": 390, "steps": 80, "drift_in_energy_as_percent_of_the_kick": 4.5}, {"kick_eV": 8.29, "outcome": "no damage: the crystal healed", "farthest_move_of_the_struck_atom_Å": 2.61, "most_kinetic_energy_of_another_atom_eV": 1.1, "fs": 428, "steps": 89, "drift_in_energy_as_percent_of_the_kick": 4.7}, {"kick_eV": 9.95, "outcome": "no damage: the crystal healed", "farthest_move_of_the_struck_atom_Å": 2.86, "most_kinetic_energy_of_another_atom_eV": 1.4, "fs": 473, "steps": 102, "drift_in_energy_as_percent_of_the_kick": 4.8}, {"kick_eV": 11.9, "outcome": "no damage: the crystal healed", "farthest_move_of_the_struck_atom_Å": 3.19, "most_kinetic_energy_of_another_atom_eV": 1.8, "fs": 503, "steps": 111, "drift_in_energy_as_percent_of_the_kick": 4.5}, {"kick_eV": 14.3, "outcome": "no damage: the crystal healed", "farthest_move_of_the_struck_atom_Å": 3.81, "most_kinetic_energy_of_another_atom_eV": 2.2, "fs": 631, "steps": 135, "drift_in_energy_as_percent_of_the_kick": 2.5}, {"kick_eV": 15.7, "outcome": "damage (empty sites: 1 In; atoms between sites or sharing one: 1 In)", "farthest_move_of_the_struck_atom_Å": 5.28, "most_kinetic_energy_of_another_atom_eV": 2.5, "stored_energy_eV": 5.48, "fs": 1052, "steps": 217, "drift_in_energy_as_percent_of_the_kick": -0.2}, {"kick_eV": 17.2, "outcome": "damage (empty sites: 1 In; atoms between sites or sharing one: 1 In)", "farthest_move_of_the_struck_atom_Å": 5.29, "most_kinetic_energy_of_another_atom_eV": 2.9, "stored_energy_eV": 5.48, "fs": 1552, "steps": 315, "drift_in_energy_as_percent_of_the_kick": -1.0}], "course_of_the_weakest_damaging_kick_in_r²SCAN": {"kick_eV": 15.7, "columns": ["fs", "the struck atom's distance from its site, Å", "its kinetic energy, eV", "the cell's potential energy, eV"], "rows": [[7.4, 0.38, 15.18, 0.52], [11.87, 0.6, 14.46, 1.17], [16.47, 0.82, 13.59, 1.86], [23.66, 1.16, 12.28, 2.59], [33.8, 1.6, 10.76, 3.58], [50.74, 2.26, 7.33, 6.69], [73.48, 2.88, 3.2, 8.34], [113.64, 3.46, 1.18, 9.74], [169.66, 3.99, 0.49, 11.45], [247.92, 4.37, 0.12, 11.35], [373.36, 4.26, 0.23, 9.39], [561.2, 5.09, 0.35, 9.87], [837.73, 4.75, 0.09, 8.85]], "highest_potential_energy": {"eV": 12.05, "as_percent_of_the_kick": 77, "fs": 195.7, "the_struck_atom's_distance_from_its_site_Å": 4.15}, "most_kinetic_energy_of_another_atom": {"element": "In", "eV": 2.55, "fs": 78.3}, "closest_approaches_Å": {"In–In": 2.24, "In–P": 2.15, "P–P": 2.95}, "error_of_the_PAW_files_for_two_free_atoms_that_close_as_percent_of_the_kick": {"In–In": -0.2, "In–P": -0.2}}, "what_it_leaves_in_r²SCAN": {"kick_eV": 15.7, "the_struck_atom_ends": "between sites, 5.0 Å from its start", "empty_sites": [{"element": "In", "from_the_struck_atom's_site_Å": 0.0}], "atoms_out_of_place": 1, "those_atoms": [{"atom": "the struck In (number 0)", "moved_Å": 4.96, "nearest_site": "P", "from_that_site_Å": 2.51, "from_the_nearest_empty_site_or_its_periodic_image_Å": 4.96, "neighbours_Å": [["P", 2.54], ["P", 2.54], ["P", 2.55], ["P", 2.62], ["In", 3.2], ["In", 3.2], ["In", 3.2], ["In", 3.21]]}], "atoms_that_took_a_like_atom's_site": 0, "stored_energy_eV": 5.48, "stored_as_percent_of_the_kick": 35}, "energies_by_method": {"about": "Single points in VASP, without spin, on the r²SCAN structures from the kick of 15.7 eV, each less the perfect cell's energy in the same method. They show how far the methods agree on the energies behind the threshold, and aren't thresholds themselves.", "potential_energy_of_its_highest_frame": {"r²SCAN": {"eV": 12.05}, "PBEsol": {"eV": 10.76, "percent_over_r²SCAN": -10.6}, "RPBE": {"eV": 10.93, "percent_over_r²SCAN": -9.3}, "HSE06": {"eV": 12.32, "percent_over_r²SCAN": 2.2}, "with_other_settings": {"r²SCAN on four k-points": {"eV": 12.04, "percent_over_r²SCAN": -0.1}, "r²SCAN at 500 eV, with the PAW files In_d_GW, P_h": {"eV": 12.09, "percent_over_r²SCAN": 0.4}}, "the_methods_agree_on_its_sign": true}, "energy_stored_in_the_relaxed_damage": {"r²SCAN": {"eV": 5.48}, "PBEsol": {"eV": 4.84, "percent_over_r²SCAN": -11.7}, "RPBE": {"eV": 4.85, "percent_over_r²SCAN": -11.4}, "HSE06": {"eV": 5.64, "percent_over_r²SCAN": 3.0}, "with_other_settings": {"r²SCAN on four k-points": {"eV": 5.49, "percent_over_r²SCAN": 0.2}, "r²SCAN at 500 eV, with the PAW files In_d_GW, P_h": {"eV": 5.56, "percent_over_r²SCAN": 1.5}}, "the_methods_agree_on_its_sign": true}, "spin": "In r²SCAN, a start from parallel moments on the atoms around the damage finds no lower state with spin."}, "projectiles_from_r²SCAN's_threshold_for_any_damage": {"about": "The least energy with which each could hand a free atom of this element 15.0 eV, in one head-on collision. These aren't a real ion's thresholds: it loses energy on its way in and pushes on several atoms at once, but in a compound can hand on more by way of another element's atom.", "ions_eV": {"H": 435.0, "He": 115.0, "B": 47.7, "F": 30.8, "Ar": 19.6, "As": 15.7, "Xe": 15.1}, "electron_keV": 520.0}, "structures": {"about": "Lengths are in Å, positions are Cartesian, and atoms are counted from 0.", "primitive_cell": {"symbols": ["In", "P"], "cell": [[0.0, 2.951, 2.951], [2.951, 0.0, 2.951], [2.951, 2.951, 0.0]], "positions": [[5.9021, 2.951, 2.951], [1.4755, 1.4755, 1.4755]]}, "struck_atom_of_the_primitive_cell": 0, "supercell_in_primitive_vectors": [[-5, 2, 2], [-2, 5, -1], [2, 1, -5]], "struck_atom_of_the_supercell": {"number": 0, "starts_at": [20.657, -8.853, 0.0]}, "supercell_after_the_kick_of_15.7_eV": {"symbols": ["In", "P", "In", "P", "In", "P", "In", "P", "In", "P", "In", "P", "In", "P", "In", "P", "In", "P", "In", "P", "In", "P", "In", "P", "In", "P", "In", "P", "In", "P", "In", "P", "In", "P", "In", "P", "In", "P", "In", "P", "In", "P", "In", "P", "In", "P", "In", "P", "In", "P", "In", "P", "In", "P", "In", "P", "In", "P", "In", "P", "In", "P", "In", "P", "In", "P", "In", "P", "In", "P", "In", "P", "In", "P", "In", "P", "In", "P", "In", "P", "In", "P", "In", "P", "In", "P", "In", "P", "In", "P", "In", "P", "In", "P", "In", "P", "In", "P", "In", "P", "In", "P", "In", "P", "In", "P", "In", "P", "In", "P", "In", "P", "In", "P", "In", "P", "In", "P", "In", "P", "In", "P", "In", "P", "In", "P", "In", "P", "In", "P", "In", "P", "In", "P", "In", "P", "In", "P", "In", "P", "In", "P", "In", "P"], "cell": [[11.8041, -8.8531, -8.8531], [11.8041, -8.8531, 8.8531], [-11.8041, -8.8531, 8.8531]], "positions": [[23.53, -11.72, 2.86], [16.25, -10.31, -1.48], [20.33, -11.72, 2.88], [16.24, -13.25, 1.46], [20.64, -14.76, 5.91], [16.21, -16.23, 4.43], [23.57, -11.76, 6.08], [19.14, -13.31, 4.45], [20.66, -17.71, 8.85], [16.23, -19.19, 7.37], [14.82, -5.95, -2.91], [10.29, -7.42, -4.4], [14.78, -8.84, -0.01], [10.32, -10.34, -1.47], [17.79, -5.99, -0.09], [13.26, -7.37, -1.48], [14.76, -11.8, 2.95], [10.33, -13.28, 1.48], [17.76, -8.93, 2.84], [13.29, -10.32, 1.46], [14.72, -14.76, 5.9], [10.31, -16.22, 4.46], [17.65, -11.8, 5.9], [13.27, -13.27, 4.42], [20.54, -8.73, 5.95], [16.24, -10.31, 4.4], [14.81, -17.59, 8.73], [10.11, -18.96, 7.55], [17.7, -14.74, 8.85], [13.21, -16.21, 7.36], [20.64, -11.78, 8.89], [16.21, -13.28, 7.38], [14.93, -20.62, 11.77], [10.3, -22.13, 10.3], [11.81, -5.91, 0.03], [7.37, -7.38, -1.47], [8.85, -11.82, 2.97], [4.46, -13.31, 1.44], [11.81, -8.86, 2.95], [7.39, -10.33, 1.48], [14.78, -5.93, 2.93], [10.32, -7.38, 1.49], [8.77, -14.84, 6.0], [4.43, -16.23, 4.42], [11.78, -11.83, 5.91], [7.4, -13.29, 4.44], [14.76, -8.86, 5.88], [10.33, -10.33, 4.43], [17.71, -5.91, 5.87], [13.28, -7.38, 4.41], [11.7, -14.82, 8.93], [7.54, -16.4, 7.55], [14.73, -11.81, 8.86], [10.32, -13.3, 7.37], [17.7, -8.85, 8.86], [13.28, -10.34, 7.36], [11.74, -17.37, 11.72], [7.54, -18.97, 10.12], [14.76, -14.7, 11.8], [10.12, -16.4, 10.11], [5.93, -8.83, 2.94], [1.48, -10.3, 1.44], [8.86, -5.88, 2.96], [4.42, -7.37, 1.49], [11.8, -2.95, 2.96], [7.36, -4.42, 1.49], [5.93, -11.82, 5.91], [1.43, -13.23, 4.38], [8.85, -8.86, 5.89], [4.47, -10.29, 4.45], [11.79, -5.9, 5.86], [7.38, -7.36, 4.43], [8.85, -11.84, 8.85], [4.43, -13.27, 7.38], [11.79, -8.89, 8.83], [7.38, -10.32, 7.39], [14.76, -5.91, 8.83], [10.34, -7.37, 7.37], [8.92, -14.82, 11.69], [4.45, -16.22, 10.31], [11.81, -11.82, 11.81], [7.37, -13.3, 10.31], [14.77, -8.88, 11.81], [10.33, -10.34, 10.33], [11.8, -14.71, 14.75], [7.36, -16.21, 13.21], [5.92, -2.92, 2.98], [1.45, -4.44, 1.46], [8.85, 0.01, 2.99], [4.43, -1.49, 1.47], [2.96, -8.83, 5.91], [-1.5, -10.29, 4.43], [5.91, -5.87, 5.91], [1.51, -7.34, 4.45], [8.92, -2.84, 5.96], [4.43, -4.41, 4.43], [2.97, -11.82, 8.88], [-1.51, -13.3, 7.42], [5.89, -8.86, 8.85], [1.51, -10.29, 7.42], [8.74, -5.95, 8.74], [4.43, -7.36, 7.38], [11.72, -2.87, 8.52], [7.36, -4.35, 7.36], [5.92, -11.83, 11.78], [1.48, -13.28, 10.34], [8.84, -8.89, 11.79], [4.43, -10.32, 10.34], [11.77, -6.08, 11.76], [7.37, -7.37, 10.34], [8.86, -11.82, 14.74], [4.43, -13.28, 13.26], [11.81, -8.88, 14.76], [7.37, -10.34, 13.28], [8.84, -14.75, 17.71], [4.43, -16.24, 16.22], [5.93, 2.95, 2.97], [1.5, 1.43, 1.44], [2.97, -2.93, 5.93], [-1.5, -4.44, 4.4], [5.99, 0.1, 6.0], [1.48, -1.48, 4.43], [-0.01, -8.83, 8.88], [-4.44, -10.34, 7.37], [2.95, -5.88, 8.86], [-1.47, -7.36, 7.37], [5.96, -2.84, 8.93], [1.48, -4.41, 7.38], [2.93, -8.86, 11.81], [-1.48, -10.32, 10.34], [5.85, -5.9, 11.8], [1.47, -7.36, 10.34], [2.95, -11.8, 14.71], [-1.5, -13.25, 13.29], [5.9, -8.85, 14.74], [1.45, -10.31, 13.29], [5.93, -11.8, 17.68], [1.5, -13.31, 16.19], [0.0, -2.95, 8.87], [-4.43, -4.43, 7.36], [-0.02, -5.91, 11.83], [-4.42, -7.38, 10.33], [-0.11, -8.93, 14.82], [-4.44, -10.3, 13.3]]}}, "run_times": ["r²SCAN relaxation of the crystal's own cell in VASP (2 atoms): 157 s on 16 vCPUs (AMD EPYC).", "r²SCAN relaxation in VASP (144 atoms): 1,391 s on 32 vCPUs (AMD EPYC).", "a leg of a r²SCAN trajectory in VASP, 24 runs (144 atoms): 2,376 to 7,499 s each on 32 vCPUs (AMD EPYC, Intel Xeon).", "r²SCAN relaxation after a trajectory, in VASP, 2 runs (144 atoms): 2,668 to 2,847 s each on 32 vCPUs (AMD EPYC, Intel Xeon).", "single points in VASP (r²SCAN, PBEsol, RPBE), 3 runs (144 atoms): 735 to 1,194 s each on 32 vCPUs (AMD EPYC).", "single point in VASP (r²SCAN), 7 runs (144 atoms): 871 to 2,713 s each on 32 vCPUs (AMD EPYC, Intel Xeon).", "single points in VASP (r²SCAN, HSE06), 3 runs (144 atoms): 10,939 to 12,556 s each on 32 vCPUs (AMD EPYC, Intel Xeon).", "r²SCAN single point in VASP, with Bader's charges by critic2 (144 atoms): 715 s on 32 vCPUs (AMD EPYC)."]}